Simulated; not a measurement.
{"material": "BaAl2Ge2", "space_group": "Pnma (62)", "method": "Plane-wave PAW DFT in our DFT code, on a perfect, fully ordered crystal, which may really be disordered, or stable only at another pressure or temperature. The main method, r²SCAN, relaxed it at 0 K within its space group, and searched its primitive cell for a lower electronic or magnetic state. Its Fermi surface is in r²SCAN, PBEsol, LAK (the meta-GGA of Lebeda, Aschebrock and Kümmel), HSE06 and r²SCAN with spin–orbit coupling, all from that structure and any moments, with no further search. Spin–orbit coupling is left out unless it's named. The interpolated bands were cut into sheets at a row of energies, for a thermal mean at 295 K, and Chambers's formula was summed over the electrons' semiclassical orbits on them, without magnetic breakdown. Except in any section on phonons, the scattering isn't calculated. Every state is assumed to have either the same mean free path λ or the same relaxation time, whose size then cancels from the weak-field Hall coefficient.", "definitions": "The Hall tensor R is that of E = (R B) × J, and is negative for electrons. Its mean is a third of its trace. The Hall density is 1/|eR|, from that mean, and counts the carriers only for a single round pocket. ρλ is the resistivity times an equal path, and its mean is that of the mean conductivity. The Hall mobility is the size of the mean R over the mean resistivity, so in an anisotropic metal it mixes directions. It's left out where the anisotropy is extreme, or puts it above the mobility for every choice of axes. The ballistic conductance is per area of the named plane. x lies along a, y in the plane of a and b, and z at right angles to both.", "tests": "Our tests, as shares of a Hall tensor's largest component (or of 0.5e-10 m³/C, if that is more), for assumed scattering: in the main method, finer meshes and sheets moved about 4,000 metals' tensors at 0 K by a median 0.3%, about one in 100 by over 10%, and the worst by 56%. Our own sum over the triangles stands in for the orbits where the usual sheets failed, where ρλ differs over tenfold between directions, or where the tensors at 0 and 295 K lie very far apart. In PBEsol, VASP with BoltzTraP2 repeated 131 cells of up to 8 atoms within a median 2.5% for equal paths and 5% for equal times, though a tenth were over about 20% off, and the worst 73%. The finer settings moved the mean transverse magnetoresistance at 100 T nm by a median 0.3% of itself and up to 20%, where it's over 0.001%. HSE06's k-mesh is twice as coarse as the others', and neither it nor the phonons' meshes were tested.", "lab_check": "Our Hall coefficients missed their lab check, which was fixed beforehand for equal paths. In 15 nonmagnetic compounds at room temperature, two of them silicides and none an aluminide, the main method's differed from the measured ones by a median 59%, with one sign wrong, and 5 of 14 elements' signs were wrong too. For equal times the compounds' differed by 57%, with no sign wrong. With the phonons' own scattering they differed by 39%, with no sign wrong, in the 14 that gave a value. Most of the measurements are of films or were read off figures, and three doubtful ones were left out. Other studies of three of our worst misses, which we looked for only afterwards, differ from those used by up to tenfold and lie nearer to ours, so these figures may overstate our errors up to twofold.", "doubts": ["Some of these results are doubtful; see the notes after them."], "with_the_phonons'_scattering": "Its phonons weren't calculated, so its stability is unchecked too.", "Hall_coefficient_at_295_K_for_assumed_scattering_1e-10_m3_C": {"r²SCAN": {"equal_mean_free_paths": {"field along a": 162.0, "field along b": 54.3, "field along c": -83.1, "mean": 44.5}, "equal_relaxation_times": {"field along a": -14.9, "field along b": -40.3, "field along c": -107.0, "mean": -54.1}}, "PBEsol": {"equal_mean_free_paths": {"field along a": 14.3, "field along b": 39.9, "field along c": -9.69, "mean": 14.9}, "equal_relaxation_times": {"field along a": -23.7, "field along b": 8.97, "field along c": 5.91, "mean": -2.94}}, "LAK": {"equal_mean_free_paths": {"field along a": 309.0, "field along b": 54.8, "field along c": -218.0, "mean": 48.7}, "equal_relaxation_times": {"field along a": 19.9, "field along b": -91.1, "field along c": -469.0, "mean": -180.0}}, "HSE06": {"equal_mean_free_paths": {"field along a": 291.0, "field along b": 67.5, "field along c": -187.0, "mean": 57.0}, "equal_relaxation_times": {"field along a": -7.99, "field along b": -114.0, "field along c": -445.0, "mean": -189.0}}, "r²SCAN with spin–orbit coupling": {"equal_mean_free_paths": {"field along a": 167.0, "field along b": 58.4, "field along c": -114.0, "mean": 37.0}, "equal_relaxation_times": {"field along a": -55.5, "field along b": -42.1, "field along c": -224.0, "mean": -107.0}}}, "its_mean_for_equal_paths": {"sign": "All 5 methods with a value have it positive, though they share that assumption.", "range_across_methods_1e-10_m3_C": 42.1, "as_percent_of_their_mean_size": 100.0, "equal_times_give_the_opposite_sign_in": ["r²SCAN", "PBEsol", "LAK", "HSE06", "r²SCAN with spin–orbit coupling"]}, "by_band_in_r²SCAN_for_equal_paths": {"about": "The bands near the Fermi level, upwards in energy, but for those with next to no part. Two that a screw axis sticks together on a face of the zone count as one.", "bands": [{"percent_of_the_conductivity": 50.4, "part_of_the_mean_Hall_coefficient_1e-10_m3_C": 278.0}, {"percent_of_the_conductivity": 49.6, "part_of_the_mean_Hall_coefficient_1e-10_m3_C": -233.0}]}, "magnetoresistance": {"about": "The rise of the resistivity in a field, in % and to no finer than 0.001, for equal paths. It depends only on the field times the path. A mean is over fields and currents along x, y and z. These values have no lab check.", "transverse_mean": {"r²SCAN": {"100 T nm": 4.7, "1000 T nm": 240.0}, "PBEsol": {"100 T nm": 3.4, "1000 T nm": 160.0}, "LAK": {"100 T nm": 5.5, "1000 T nm": 290.0}, "HSE06": {"100 T nm": 5.5, "1000 T nm": 300.0}, "r²SCAN with spin–orbit coupling": {"100 T nm": 4.7, "1000 T nm": 240.0}}, "longitudinal_mean": {"r²SCAN": {"100 T nm": 0.7, "1000 T nm": 7.0}, "PBEsol": {"100 T nm": 1.1, "1000 T nm": 19.0}, "LAK": {"100 T nm": 0.49, "1000 T nm": 3.6}, "HSE06": {"100 T nm": 0.51, "1000 T nm": 3.6}, "r²SCAN with spin–orbit coupling": {"100 T nm": 0.73, "1000 T nm": 8.0}}, "in_r²SCAN_at_100_T_nm": {"field along x": {"current along x": 0.67, "current along y": 4.2, "current along z": 5.9}, "field along y": {"current along x": 1.3, "current along y": 0.11, "current along z": 2.2}, "field along z": {"current along x": 7.7, "current along y": 6.8, "current along z": 1.3}}}, "Fermi_surface": {"r²SCAN": {"rho_lambda_1e-16_ohm_m2": {"along a": 325.0, "along b": 157.0, "along c": 643.0, "mean": 272.0}, "mean_speed_1e5_m_s": 3.4, "ballistic_conductance_1e15_S_m2": {"(001)": 0.015, "(100)": 0.0236, "(010)": 0.039, "(110)": 0.0371, "(101)": 0.021, "(011)": 0.0369, "(111)": 0.0354}}, "PBEsol": {"rho_lambda_1e-16_ohm_m2": {"along a": 141.0, "along b": 75.7, "along c": 247.0, "mean": 123.0}, "mean_speed_1e5_m_s": 4.35, "ballistic_conductance_1e15_S_m2": {"(001)": 0.0382, "(100)": 0.0527, "(010)": 0.0804, "(110)": 0.0792, "(101)": 0.0474, "(011)": 0.0769, "(111)": 0.0757}}, "LAK": {"rho_lambda_1e-16_ohm_m2": {"along a": 516.0, "along b": 240.0, "along c": 1020.0, "mean": 423.0}, "mean_speed_1e5_m_s": 3.07, "ballistic_conductance_1e15_S_m2": {"(001)": 0.00939, "(100)": 0.0151, "(010)": 0.0253, "(110)": 0.0241, "(101)": 0.0134, "(011)": 0.0239, "(111)": 0.023}}, "HSE06": {"rho_lambda_1e-16_ohm_m2": {"along a": 501.0, "along b": 226.0, "along c": 1000.0, "mean": 404.0}, "mean_speed_1e5_m_s": 3.36, "ballistic_conductance_1e15_S_m2": {"(001)": 0.00959, "(100)": 0.0157, "(010)": 0.0267, "(110)": 0.0254, "(101)": 0.0138, "(011)": 0.0252, "(111)": 0.0242}}, "r²SCAN with spin–orbit coupling": {"rho_lambda_1e-16_ohm_m2": {"along a": 313.0, "along b": 175.0, "along c": 657.0, "mean": 287.0}, "mean_speed_1e5_m_s": 3.26, "ballistic_conductance_1e15_S_m2": {"(001)": 0.0146, "(100)": 0.0232, "(010)": 0.0351, "(110)": 0.0341, "(101)": 0.0205, "(011)": 0.0333, "(111)": 0.0326}}}, "at_0_K": {"Hall_coefficient_1e-10_m3_C": {"r²SCAN": {"equal_mean_free_paths": {"field along a": 255.0, "field along b": 46.3, "field along c": -62.6, "mean": 79.5}, "equal_relaxation_times": {"field along a": 33.1, "field along b": -112.0, "field along c": -64.4, "mean": -47.8}}, "PBEsol": {"equal_mean_free_paths": {"field along a": 27.4, "field along b": 29.7, "field along c": -13.7, "mean": 14.5}, "equal_relaxation_times": {"field along a": -18.2, "field along b": 3.41, "field along c": 6.8, "mean": -2.65}}, "LAK": {"equal_mean_free_paths": {"field along a": 630.0, "field along b": 90.0, "field along c": -168.0, "mean": 184.0}, "equal_relaxation_times": {"field along a": 174.0, "field along b": -316.0, "field along c": -745.0, "mean": -296.0}}, "HSE06": {"equal_mean_free_paths": {"field along a": 521.0, "field along b": 105.0, "field along c": -130.0, "mean": 165.0}, "equal_relaxation_times": {"field along a": 89.5, "field along b": -295.0, "field along c": -685.0, "mean": -297.0}}, "r²SCAN with spin–orbit coupling": {"equal_mean_free_paths": {"field along a": 279.0, "field along b": 58.6, "field along c": -94.0, "mean": 81.3}, "equal_relaxation_times": {"field along a": 16.8, "field along b": -111.0, "field along c": -249.0, "mean": -114.0}}}, "largest_change_of_a_component_with_finer_meshes_and_sheets_in_r²SCAN": {"equal_mean_free_paths": {"1e-10_m3_C": 0.52, "percent_of_the_largest_component": 0.2}, "equal_relaxation_times": {"1e-10_m3_C": 0.97, "percent_of_the_largest_component": 0.9}}}, "copper_calculated_likewise": {"Hall_coefficient_at_295_K_1e-10_m3_C": {"with_the_phonons'_scattering": {"r²SCAN": -0.399, "PBEsol": -0.389, "RPBE": -0.477}, "equal_mean_free_paths": {"r²SCAN": -0.357, "PBEsol": -0.358, "LAK": -0.35, "HSE06": -0.375}, "equal_relaxation_times": {"r²SCAN": -0.452, "PBEsol": -0.453, "LAK": -0.444, "HSE06": -0.472}}, "transverse_magnetoresistance_at_100_T_nm_percent": {"r²SCAN": 0.027, "PBEsol": 0.027, "LAK": 0.027, "HSE06": 0.028}}, "structure_in_r²SCAN": {"conventional_cell": {"lengths_A": [10.264, 4.275, 10.9909], "angles_deg": [90.0, 90.0, 90.0]}, "primitive_vectors_A": [[10.264, 0.0, 0.0], [0.0, 4.275, 0.0], [0.0, 0.0, 10.9909]], "fractional_sites": [["Ba", 0.2485, 0.25, 0.1753], ["Ba", 0.2515, 0.75, 0.6753], ["Ba", 0.7515, 0.75, 0.8247], ["Ba", 0.7485, 0.25, 0.3247], ["Al", 0.0412, 0.25, 0.8832], ["Al", 0.4588, 0.75, 0.3832], ["Al", 0.9588, 0.75, 0.1168], ["Al", 0.5412, 0.25, 0.6168], ["Al", 0.1001, 0.25, 0.4528], ["Al", 0.3999, 0.75, 0.9528], ["Al", 0.8999, 0.75, 0.5472], ["Al", 0.6001, 0.25, 0.0472], ["Ge", 0.3527, 0.25, 0.4595], ["Ge", 0.1473, 0.75, 0.9595], ["Ge", 0.6473, 0.75, 0.5405], ["Ge", 0.8527, 0.25, 0.0405], ["Ge", 0.4767, 0.25, 0.843], ["Ge", 0.0233, 0.75, 0.343], ["Ge", 0.5233, 0.75, 0.157], ["Ge", 0.9767, 0.25, 0.657]]}, "notes_on_the_results": {"doubts": ["In r²SCAN, LAK, HSE06 and r²SCAN with spin–orbit coupling its Fermi surface is small, so a slight shift of its bands or slight doping could change these values greatly.", "The mean Hall coefficient's sign depends on the scattering: r²SCAN's for equal paths is the opposite of that for equal times, and so may be wrong.", "In r²SCAN its bands' parts of the mean Hall coefficient for equal paths nearly cancel, so unequal scattering could change even its sign.", "In r²SCAN its ρλ differs 4.1-fold between directions, so a polycrystal's Hall coefficient can lie far from this mean."]}, "run_times": ["r²SCAN relaxation of the crystal, with a search for lower electronic states, in our DFT code (20 atoms): 336 s on 32 vCPUs (Intel Xeon).", "r²SCAN Fermi sheets at 295 K, with their orbits in a magnetic field, in our DFT code (20 atoms): 82 s on 16 vCPUs (AMD EPYC).", "r²SCAN Fermi sheets at 0 K, with their orbits in a magnetic field, in our DFT code, 2 runs (20 atoms): 98 to 158 s each on 16 vCPUs (Intel Xeon).", "PBEsol Fermi sheets at 295 K, with their orbits in a magnetic field, in our DFT code (20 atoms): 84 s on 16 vCPUs (AMD EPYC).", "PBEsol Fermi sheets at 0 K, with their orbits in a magnetic field, in our DFT code (20 atoms): 26 s on 16 vCPUs (AMD EPYC).", "LAK Fermi sheets at 295 K, with their orbits in a magnetic field, in our DFT code (20 atoms): 101 s on 16 vCPUs (Intel Xeon).", "LAK Fermi sheets at 0 K, with their orbits in a magnetic field, in our DFT code (20 atoms): 35 s on 16 vCPUs (AMD EPYC).", "HSE06 Fermi sheets at 295 K, with their orbits in a magnetic field, in our DFT code (20 atoms): 207 s on 16 vCPUs (Intel Xeon).", "HSE06 Fermi sheets at 0 K, with their orbits in a magnetic field, in our DFT code (20 atoms): 280 s on 16 vCPUs (Intel Xeon).", "r²SCAN with spin–orbit coupling Fermi sheets at 295 K, with their orbits in a magnetic field, in our DFT code (20 atoms): 236 s on 16 vCPUs (AMD EPYC).", "r²SCAN with spin–orbit coupling Fermi sheets at 0 K, with their orbits in a magnetic field, in our DFT code (20 atoms): 216 s on 16 vCPUs (Intel Xeon)."]}